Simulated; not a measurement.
{"formula": "BaLaAgS3", "space_group": "Cmcm", "property": "infrared spectrum", "method": {"name": "r²SCAN+rVV10, from the harmonic vibrations at Γ and the Born charges, with the response to a field in r²SCAN", "program": "dft", "known_error": "In our tests of r²SCAN on 200 measured infrared and Raman lines of 41 crystals, half of the frequencies were within 1.6% and nine in ten within 7%, soft ones worst, but no intensity was compared with a measurement."}, "notes": ["By symmetry, the optical modes are 5Ag + 4B1g + B2g + 5B3g, seen in Raman spectra alone; 6B1u + 6B2u + 4B3u, seen in infrared spectra alone; and 2Au, seen in neither.", "Only a few kinds of bond are examined in naming a mode's motion, so it may also stretch others.", "The lines are at their harmonic, transverse frequencies. Stability away from Γ wasn't calculated. Intensities are areas, averaged over directions and for a mole of the formula as it's written. A relative one has the largest as 100, and is null where symmetry forbids the line. Brackets give the direction of the field that is absorbed. Only the main shares of the kinetic energy are given.", "The remaining notes are on the crystal's structure and ground state.", "r²SCAN+rVV10 puts Cu's and Ag's filled d levels too high, so such a compound's gap is typically 0.6 to 1.1 eV too narrow, and can close."], "values": {"infrared_active_lines": 16, "strongest_line_cm-1": 167, "its_intensity_km_per_mol": 752, "total_intensity_km_per_mol": 2172, "highest_polar_longitudinal_frequency_cm-1": 283, "lines": [{"frequency_cm-1": 51, "symmetry": "B1u (∥ c)", "relative_intensity": 3, "raman_active": false, "kinetic_energy": "Ba 50%, La 28%"}, {"frequency_cm-1": 56, "symmetry": "B1g", "relative_intensity": null, "raman_active": true, "kinetic_energy": "Ba 47%, Ag 46%"}, {"frequency_cm-1": 57, "symmetry": "Ag", "relative_intensity": null, "raman_active": true, "kinetic_energy": "Ag 59%, Ba 30%"}, {"frequency_cm-1": 61, "symmetry": "B3g", "relative_intensity": null, "raman_active": true, "kinetic_energy": "Ba 88%"}, {"frequency_cm-1": 69, "symmetry": "Au", "relative_intensity": null, "raman_active": false, "kinetic_energy": "La 80%, S 20%"}, {"frequency_cm-1": 79, "symmetry": "B3u (∥ a)", "relative_intensity": 0, "raman_active": false, "kinetic_energy": "Ag 72%"}, {"frequency_cm-1": 81, "symmetry": "B1g", "relative_intensity": null, "raman_active": true, "kinetic_energy": "Ba 50%, Ag 48%"}, {"frequency_cm-1": 82, "symmetry": "B3u (∥ a)", "relative_intensity": 0, "raman_active": false, "kinetic_energy": "Ba 53%, La 42%"}, {"frequency_cm-1": 83, "symmetry": "B2u (∥ b)", "relative_intensity": 1, "raman_active": false, "kinetic_energy": "Ag 64%, La 25%"}, {"frequency_cm-1": 87, "symmetry": "B1u (∥ c)", "relative_intensity": 5, "raman_active": false, "kinetic_energy": "La 55%, Ba 18%, S 18%"}, {"frequency_cm-1": 88, "symmetry": "B3g", "relative_intensity": null, "raman_active": true, "kinetic_energy": "Ag 82%"}, {"frequency_cm-1": 102, "symmetry": "Ag", "relative_intensity": null, "raman_active": true, "kinetic_energy": "Ba 68%, Ag 30%"}, {"frequency_cm-1": 107, "symmetry": "B1u (∥ c)", "relative_intensity": 0, "raman_active": false, "kinetic_energy": "La 41%, Ag 41%, S 16%"}, {"frequency_cm-1": 115, "symmetry": "B2u (∥ b)", "relative_intensity": 14, "raman_active": false, "kinetic_energy": "Ba 66%, La 21%"}, {"frequency_cm-1": 136, "symmetry": "B2u (∥ b)", "relative_intensity": 0, "raman_active": false, "kinetic_energy": "La 87%"}, {"frequency_cm-1": 164, "symmetry": "Au", "relative_intensity": null, "raman_active": false, "kinetic_energy": "S 80%, La 20%"}, {"frequency_cm-1": 167, "symmetry": "B3u (∥ a)", "relative_intensity": 100, "raman_active": false, "kinetic_energy": "S 75%, La 22%"}, {"frequency_cm-1": 174, "symmetry": "B1u (∥ c)", "relative_intensity": 60, "raman_active": false, "kinetic_energy": "S 69%, La 28%"}, {"frequency_cm-1": 187, "symmetry": "B2g", "relative_intensity": null, "raman_active": true, "kinetic_energy": "S 100%"}, {"frequency_cm-1": 188, "symmetry": "B1g", "relative_intensity": null, "raman_active": true, "kinetic_energy": "S 98%"}, {"frequency_cm-1": 197, "symmetry": "B3g", "relative_intensity": null, "raman_active": true, "kinetic_energy": "S 95%"}, {"frequency_cm-1": 211, "symmetry": "B2u (∥ b)", "relative_intensity": 59, "raman_active": false, "kinetic_energy": "S 71%, La 25%"}, {"frequency_cm-1": 217, "symmetry": "B1u (∥ c)", "relative_intensity": 32, "raman_active": false, "kinetic_energy": "S 79%, La 16%"}, {"frequency_cm-1": 217, "symmetry": "Ag", "relative_intensity": null, "raman_active": true, "kinetic_energy": "S 94%"}, {"frequency_cm-1": 226, "symmetry": "Ag", "relative_intensity": null, "raman_active": true, "kinetic_energy": "S 94%"}, {"frequency_cm-1": 230, "symmetry": "B1g", "relative_intensity": null, "raman_active": true, "kinetic_energy": "S 93%", "motion": "stretches Ag–S"}, {"frequency_cm-1": 232, "symmetry": "B3u (∥ a)", "relative_intensity": 10, "raman_active": false, "kinetic_energy": "S 93%", "motion": "stretches Ag–S"}, {"frequency_cm-1": 241, "symmetry": "B2u (∥ b)", "relative_intensity": 0, "raman_active": false, "kinetic_energy": "S 94%"}, {"frequency_cm-1": 245, "symmetry": "B1u (∥ c)", "relative_intensity": 2, "raman_active": false, "kinetic_energy": "S 87%", "motion": "stretches Ag–S"}, {"frequency_cm-1": 253, "symmetry": "B3g", "relative_intensity": null, "raman_active": true, "kinetic_energy": "S 90%", "motion": "stretches Ag–S"}, {"frequency_cm-1": 256, "symmetry": "B2u (∥ b)", "relative_intensity": 1, "raman_active": false, "kinetic_energy": "S 86%", "motion": "stretches Ag–S"}, {"frequency_cm-1": 271, "symmetry": "Ag", "relative_intensity": null, "raman_active": true, "kinetic_energy": "S 99%", "motion": "stretches Ag–S"}, {"frequency_cm-1": 275, "symmetry": "B3g", "relative_intensity": null, "raman_active": true, "kinetic_energy": "S 99%"}]}, "structure": {"cell": {"a": 4.239, "b": 13.673, "c": 10.716}, "sites": [["Ag", "4c", 0, 0.4719, 0.25], ["Ba", "4c", 0, 0.7474, 0.25], ["La", "4a", 0, 0, 0], ["S", "4c", 0, 0.0796, 0.25], ["S", "8f", 0, 0.3615, 0.0614]], "relaxed_in": "r²SCAN+rVV10", "starting_structure": "a calculated one from the Open Quantum Materials Database"}, "ground_state": {"method": "r²SCAN+rVV10", "program": "dft", "energy_above_hull_meV_per_atom": 0, "magnetic_order": "none"}, "notes_on_the_results": {"notes": ["The Born charges, as means over directions and each element's atoms, are 0.53 for Ag, 2.89 for Ba, 3.86 for La and −2.43 for S. A line's dipole needn't follow from the mean Born charges, since their principal values run from 2.60 to 4.53 for La and from −2.98 to −1.90 for S."]}, "run_times": {"this_property": ["r²SCAN+rVV10 finite-difference Γ-point phonons with their ground state (12 atoms, 81 k-points): 41 s on 16 vCPUs (AMD EPYC).", "r²SCAN DFPT permittivity and Born charges with their ground state (12 atoms, 81 k-points, further k-points of its own for the field's response): 28 s on 16 vCPUs (AMD EPYC).", "Together these used 18 vCPU-minutes."]}}